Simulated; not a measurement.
{"material": "3 layers of BN, stacked as Ab Ca Ab, in a vertical field", "series": ["3 layers of BN, stacked as Ab Ca Ab: the vertical field changes"], "method": "Plane-wave PAW DFT in VASP, for free-standing layers, in r²SCAN+rVV10, rev-vdW-DF2 and LDA at 550 eV and 15×15 k-points. Each method's structures were relaxed with no field or carriers, and their atoms are held, so only the electrons respond. A uniform field is applied across the layers, with a dipole correction. The stated field is the one in the vacuum, which is D/ε₀, and is positive upward. HSE06 gives single points on the r²SCAN+rVV10 structures, at 450 eV and 12×12 k-points. Levels are generalised Kohn–Sham ones, on the mesh and the lines of symmetry, or for HSE06 on its mesh and at the main method's edges and valleys. There is no spin or spin–orbit coupling. Each layer's type of structure is assumed, and it may never have been made in that form. The FFT grids are set by hand, so that compared runs share them, and VASP warns wherever one is under its accurate size.", "definitions": "A stacking's letters are its planes' sites from the bottom, with capitals for the anions and a space between layers. The potential's step is the electrostatic potential in the vacuum above less that below, and so is positive where the dipole points up. Here the applied field's own drop is taken out, so the step has the layers' own dipole and the induced one. The screened thickness is the step's slope against the field, which for a uniform slab is its thickness times 1 − 1/ε. A gap is null where it wasn't calculated, or where the vacuum's own levels come near the conduction edge. Each list runs over the stated points.", "known_errors": ["The response to a field wasn't checked against measurements. With no field, r²SCAN+rVV10's steps are 10% off measured ones in bilayers and 20% in thicker stacks, for BN and dichalcogenides. It puts MoS₂'s above those of WS₂, MoSe₂ and WSe₂, where the one study of all four puts it lowest.", "With the atoms held, the lattice's own response is missing.", "Band edges and gaps weren't checked against measurements. These methods' gaps, HSE06's included, are usually under a free layer's quasiparticle gap."], "fields_V_per_nm": [-2, -1, -0.4, 0, 0.4, 1, 2], "stack": {"potential's_step_mV": {"r²SCAN+rVV10": [-1235.0, -617.5, -247.0, 0.0, 247.1, 617.5, 1235.0], "rev-vdW-DF2": [-1257.1, -628.7, -251.5, 0.0, 251.5, 628.4, 1257.1], "LDA": [-1249.7, -625.0, -250.0, 0.0, 250.0, 625.0, 1249.7], "HSE06": [-1210.5, null, null, 0.0, null, null, 1210.5]}, "screened_thickness_A": {"r²SCAN+rVV10": 6.17, "rev-vdW-DF2": 6.29, "LDA": 6.25, "HSE06": 6.05}, "gap_eV": {"r²SCAN+rVV10": [null, null, 5.019, 5.028, 5.019, null, null], "rev-vdW-DF2": [null, null, 4.391, 4.399, 4.391, null, null], "LDA": [4.086, 4.231, 4.27, 4.277, 4.27, 4.231, 4.086], "HSE06": [null, null, null, 5.754, null, null, null]}}, "r²SCAN+rVV10_structure_of_the_stack": {"cell_A": [[2.1632, -1.2489, 0.0], [2.1632, 1.2489, 0.0], [0.0, 0.0, 21.0]], "fractional_positions": {"N": "0.0000 0.0000 0.3439; 0.6667 0.6667 0.5000; 0.0000 0.0000 0.6561", "B": "0.3333 0.3333 0.3439; 0.0000 0.0000 0.5000; 0.3333 0.3333 0.6561"}}, "run_times": ["r²SCAN+rVV10 relaxation in VASP, 3 runs (2 to 6 atoms): 38 to 208 s each on 8 vCPUs (AMD EPYC).", "r²SCAN+rVV10 single point and bands in a field in VASP, 6 runs (6 atoms): 70 to 227 s each on 16 vCPUs (AMD EPYC, Intel Xeon).", "r²SCAN+rVV10 single point and bands in VASP (6 atoms): 63 s on 16 vCPUs (AMD EPYC).", "rev-vdW-DF2 relaxation in VASP, 2 runs (2 to 6 atoms): 56 to 138 s each on 8 vCPUs (AMD EPYC).", "rev-vdW-DF2 single point and bands in a field in VASP, 6 runs (6 atoms): 43 to 104 s each on 16 vCPUs (AMD EPYC).", "rev-vdW-DF2 single point and bands in VASP (6 atoms): 51 s on 16 vCPUs (Intel Xeon).", "LDA relaxation in VASP, 2 runs (2 to 6 atoms): 17 to 68 s each on 8 vCPUs (AMD EPYC).", "LDA single point and bands in a field in VASP, 6 runs (6 atoms): 35 to 73 s each on 16 vCPUs (AMD EPYC, Intel Xeon).", "LDA single point and bands in VASP (6 atoms): 58 s on 16 vCPUs (AMD EPYC).", "HSE06-D3(BJ) single point in VASP, 3 runs (6 atoms): 156 to 250 s each on 32 vCPUs (AMD EPYC, Intel Xeon)."]}